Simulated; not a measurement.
{"formula": "ZrZnGe", "space_group": "Pnma", "property": "optical response and colour of a metal", "method": {"name": "r²SCAN", "program": "dft", "known_error": "In our tests on 21 metals, its reflectance near 633 nm missed the measured one by 4 percentage points in the median, but by 19 to 28 in copper, TiN and AuAl₂, and in an earlier test by 38 in VN."}, "notes": ["The spectrum is that of independent particles, without local fields or spin–orbit coupling. The free electrons' damping isn't calculated, but taken as 0.1 eV. The transitions between bands are smeared by 0.1 eV, and their lifetimes, which would smooth peaks and dips, are left out.", "A reflectance is a flat surface's at normal incidence, and the colour is that of its mirror reflection in daylight. They and ε are means over polarisations. The film is free-standing and has that mean ε, and the sunlight is AM1.5G. The sphere is far smaller than the wavelength, and a value for a range is a mean over photon energy.", "The lowest plasmon is taken as the first energy at which ε₁ rises through zero with an ε₂ under 2, or under 5 if that zero is sharp. The strongest peak of energy loss can lie far higher. Over 8 eV ε₁ often grazes zero, so the plasmon can be many eV wide, and another zero could have counted. Its energy hasn't been tested against measurement."], "values": {"unscreened_plasma_energy_of_free_electrons_eV": 2.27, "least_unscreened_plasma_energy_over_polarisations_eV": 2.1, "polarisation_of_plasmon_and_onset": "along a", "lowest_plasmon_eV": 16.99, "interband_onset_eV": null, "reflectance_percent": {"450 nm": 48, "550 nm": 50, "633 nm": 54, "650 nm": 54}, "permittivity_at_633_nm": {"ε1": 4.0, "ε2": 24}, "interband_ε2": {"0.5 eV": 72, "0.75 eV": 44, "1 eV": 37, "1.25 eV": 27, "1.5 eV": 24, "2 eV": 23, "3 eV": 17, "5 eV": 14}, "colour_CIELAB": {"L*": 77, "a*": 1, "b*": 3, "C*": 3}, "sunlight_absorbed_by_an_opaque_piece_percent": 45, "daylight_through_a_10_nm_film_percent": 22, "width_of_hyperbolic_range_eV": 0.0, "absorption_of_a_small_sphere_in_water_um2_per_um3": {"400 to 700 nm": 12, "700 to 1350 nm": 4.7}, "mean_interband_ε2_from_800_to_2500_nm": 38}, "structure": {"cell": {"a": 6.593, "b": 3.934, "c": 7.904}, "sites": [["Zr", "4c", 0.0114, 0.25, 0.1741], ["Zn", "4c", 0.1756, 0.25, 0.5825], ["Ge", "4c", 0.2852, 0.25, 0.8891]], "relaxed_in": "r²SCAN", "starting_structure": "a calculated one from the Alexandria database"}, "ground_state": {"method": "r²SCAN", "program": "dft", "energy_above_hull_meV_per_atom": 24, "magnetic_order": "none"}, "notes_on_the_results": {"notes": ["The free electrons' plasma energy is 2.27 eV (2.4 along a, 2.1 along b and 2.3 along c). The plasmon is given for light polarised along a, where the crystal conducts best. That polarisation's ε₁ first rises through zero at 0.27 eV, but with an ε₂ of 108 that is too damped to count as a plasmon. The lowest zero that is sharp, or has little loss, is the plasmon at 16.99 eV.", "For light polarised along a, the ε₂ of the transitions between bands is already over 1 at 0.3 eV, the lowest energy that is looked at, so no onset is given. A clear window, in which it stays under 1 just above the plasmon, is looked for only where the plasmon lies under 5 eV.", "At 633 nm, depending on the polarisation, it reflects 54% along a, 49% along b and 59% along c, a contrast of 10 points.", "The absorption of a small sphere of it in water has no strong, clear peak between 0.5 and 5 eV, but rises to 39 μm² per μm³ by 5 eV. The sphere's plasmon needs ε₁ near −3.5 and a small ε₂.", "From 0.51 eV to 1.07 eV, ε₁ is negative for one polarisation and positive for another, and that is the widest of several such stretches. But to count as hyperbolic it has to be larger in size than ε₂ in both, and no such range is 0.05 eV wide. Within that stretch it comes nearest at 0.68 eV, where ε is 12 + 46i along a, 11 + 39i along b and −15 + 66i along c.", "The remaining notes are on the crystal's structure and ground state.", "The crystal lies 24 meV per atom above another structure of this formula, one built by analogy with a form of HfCuGe, in space group I4/mmm."]}, "run_times": {"this_property": ["r²SCAN single point with independent-particle optics (12 atoms, 320 k-points, 160-point k-mesh for the optics, 158 bands, k·p interpolation between the k-points): 3.1 min on 4 vCPUs (Intel Xeon)."]}}